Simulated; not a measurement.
{"formula": "Sc8Sn2Te", "space_group": "C2/m", "property": "electric field gradients and quadrupole couplings", "method": {"name": "r²SCAN", "program": "dft", "known_error": "In our tests on 74 crystals, none a known magnet or with a U, 83 quadrupole couplings lay typically 10% from the measured ones, but small ones can be far off, and in four salts with nearly degenerate d orbitals Fe's Mössbauer splittings were mostly 1.6 to 3 times too large."}, "notes": ["The gradients are for atoms at rest. Vzz is the tensor's principal value of largest size. A coupling is the size of eQVzz/h, for the isotope's tabulated quadrupole moment Q (Stone, IAEA, INDC(NDS)-0833, 2021). A site's number counts its element's sites in the structure's order.", "Spin–orbit coupling is left out, which can move the gradients at and beside Sn and Te. In our tests it moved some heavy elements' by next to nothing, and Bi's in Bi₂Se₃ by over half.", "The gradients are those of the magnetic state, whose order, uneven filling of the orbitals or slight distortion can give a site a gradient or an asymmetry that the structure's symmetry forbids. Where it makes a site's atoms differ, the largest is given. An NQR line leaves out the hyperfine field of that order, which would split it."], "caution": "Some of these results are doubtful; see the notes after them.", "structure": {"cell": {"a": 17.298, "b": 4.818, "c": 6.254, "beta": 91.24}, "sites": [["Sc", "4i", 0.0922, 0, 0.4406], ["Sc", "4i", 0.1628, 0, 0.916], ["Sc", "4i", 0.2808, 0, 0.3505], ["Sc", "4i", 0.4654, 0, 0.261], ["Sn", "4i", 0.332, 0, 0.8098], ["Te", "2a", 0, 0, 0]], "relaxed_in": "r²SCAN", "starting_structure": "a calculated one from the Alexandria database"}, "values": {"sites": {"Sc1": {"Vzz_1e21_V_per_m2": -1.82, "asymmetry": 0.54, "Vzz_axis": "along a (towards a neighbouring Sc)", "isotope": "45Sc", "quadrupole_coupling_size_MHz": 9.7, "highest_NQR_line_MHz": 2.02}, "Sc2": {"Vzz_1e21_V_per_m2": -2.11, "asymmetry": 0.47, "Vzz_axis": "towards a neighbouring Sc", "isotope": "45Sc", "quadrupole_coupling_size_MHz": 11.2, "highest_NQR_line_MHz": 2.35}, "Sc3": {"Vzz_1e21_V_per_m2": -1.34, "asymmetry": 0.88, "Vzz_axis": "at 65° to its shortest bond (to Sn)", "isotope": "45Sc", "quadrupole_coupling_size_MHz": 7.11, "highest_NQR_line_MHz": 1.4}, "Sc4": {"Vzz_1e21_V_per_m2": 1.41, "asymmetry": 0.96, "Vzz_axis": "at 57° to its shortest bond (to Te)", "isotope": "45Sc", "quadrupole_coupling_size_MHz": 7.49, "highest_NQR_line_MHz": 1.44}, "Sn": {"Vzz_1e21_V_per_m2": -6.33, "asymmetry": 0.61}, "Te": {"Vzz_1e21_V_per_m2": 13.1, "asymmetry": 0.35}}}, "ground_state": {"method": "r²SCAN", "program": "dft", "energy_above_hull_meV_per_atom": 111, "magnetic_order": "antiferromagnetic", "kind_of_order_is_decided_in_this_method": false}, "notes_on_the_results": {"notes": ["At Sn and Te, a coarser mesh of k-points may change the gradient by up to a quarter, or by 0.04 × 10²¹ V/m² where it is small.", "Where the asymmetry is near 1, Vzz's sign and axis say little.", "The remaining notes are on the crystal's structure and ground state.", "The magnetic order is undecided, since the lowest states are too close to rank with confidence. DFT often gives a metal weak moments that the real one lacks, so this one's may not be real."]}, "run_times": {"this_property": ["r²SCAN single point with electric field gradients, 2 runs (22 atoms, spin-polarised): 3.2 min (160 k-points) and 4.4 min (360 k-points) on 16 vCPUs."]}}